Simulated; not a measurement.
{"formula": "ZnCr2O4", "space_group": "Fd-3m", "property": "the optical frequencies, with the atoms that move in each", "method": {"name": "lattice dynamics at Γ, starting from the crystal as relaxed in HSE06+D3", "program": "our DFT code", "run_in": "HSE06+D3", "as_run": ["Our DFT code calculated the vibrations at Γ by perturbation theory in HSE06+D3, for the relaxed crystal, in its magnetic order and averaged over that order's domains. The force constants come from a coarser k-mesh than usual, on which soft polar vibrations come out too soft."], "in_general": "The harmonic frequencies at the zone centre of the primitive cell are calculated in the ground state's own method and magnetic order, for a metal or an insulator. They leave out the longitudinal shift, anharmonicity and the rest of the zone, so they can't show that a crystal is stable. Against 15 or more crystals' measurements, r²SCAN's and HSE06's highest frequency was typically 2 or 3% off, more if soft. Our DFT code gives the force constants, or VASP the forces on displaced atoms, from which our own scripts take them. The scripts impose the crystal's symmetry and the acoustic sum rule, and find the modes."}, "structure": {"origin_choice": 2, "cell": {"a": 8.268}, "sites": [["Zn", "8a", 0.125, 0.125, 0.125], ["Cr", "16d", 0.5, 0.5, 0.5], ["O", "32e", 0.2615, 0.2615, 0.2615]], "relaxed_in": "HSE06+D3", "starting_structure": "a measured one from the Crystallography Open Database"}, "values": {"lowest_optical_vibration_at_Γ_in_cm⁻¹": 190, "highest_vibration_at_Γ_without_the_longitudinal_shift_in_cm⁻¹": 717}, "notes_on_the_results": {"notes": ["Our DFT code calculated the vibrations at Γ by perturbation theory in HSE06+D3, for the relaxed crystal, in its magnetic order and averaged over that order's domains. The force constants come from a coarser k-mesh than usual, on which soft polar vibrations come out too soft.", "Optical vibrations at Γ in cm⁻¹, each with the element that has the largest share of its kinetic energy: 190 (×3, 95% Zn), 190 (×3, 57% Zn), 213 (×3, 79% Cr), 321 (×2, 97% Cr), 378 (×3, 71% Cr), 448 (×3, 100% O), 469 (×2, 100% O), 474 (94% Cr), 478 (×3, 79% O), 503 (×3, 67% O), 510 (×2, 97% O), 528 (×3, 96% O), 630 (×3, 77% O), 630 (×3, 99% O), 679 (94% O), 717 (100% O). In a polar crystal these are the transverse frequencies.", "Each element's frequency in cm⁻¹, if one of its atoms moved in every primitive cell, all in step, with the other atoms held, as a root mean square over sites and directions: Zn 215, Cr 360 and O 523. The root mean square of all the frequencies at Γ, with the three acoustic ones as zero, is 448 cm⁻¹."]}, "run_times": {"this_calculation": ["Our DFT code, HSE06+D3 DFPT Γ-point phonons with their ground state (28 atoms, 18 k-points, spin-polarised): 52 min on 32 vCPUs (Intel Xeon)."]}}